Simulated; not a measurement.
{"formula": "AgOF2", "space_group": "C2", "property": "a calculation that gave no result", "of": {"calculation": "magnetocrystalline anisotropy", "settings": {"functional": "r2SCAN", "self-consistent": false}}, "method": {"name": "magnetocrystalline anisotropy, for the crystal as relaxed in r²SCAN+rVV10", "program": "dft"}, "notes": ["The remaining notes are on the crystal's structure and ground state.", "Without a U, the gap in r²SCAN+rVV10 of a compound with moments on an open d shell can be several times too narrow.", "r²SCAN+rVV10 can choose the wrong magnetic order, or give one to a crystal that really has none."], "structure": {"cell": {"a": 11.912, "b": 3.811, "c": 5.795, "beta": 93.15}, "sites": [["Ag", "4c", 0.2489, 0, 0.2465], ["O", "4c", 0.0012, 0.3937, 0.3962], ["F", "4c", 0.1693, 0.5892, 0.0597], ["F", "4c", 0.1748, 0.9049, 0.5604]], "relaxed_in": "r²SCAN+rVV10", "starting_structure": "a calculated one from the Alexandria database"}, "ground_state": {"method": "r²SCAN+rVV10", "program": "dft", "energy_above_hull_meV_per_atom": 79, "magnetic_order": "antiferromagnetic"}, "notes_on_the_results": {"notes": ["The anisotropy is not settled, since second variation couldn't be solved, and self-consistent runs alone aren't made for an order of so low a symmetry. The finest k-mesh has 63 points, with a smearing of 0.05 eV.", "The remaining notes are on the crystal's structure and ground state.", "The crystal's relaxation began in space group P1 with 8 atoms in the primitive cell, and ended within 0.03 Å of the higher symmetry of space group C2."]}, "run_times": {"this_calculation": ["r²SCAN single point with force-theorem magnetic anisotropy, stopped by an error (16 atoms, 63 k-points, spin-polarised): 59 s on 16 vCPUs (AMD EPYC).", "r²SCAN single point (16 atoms, 63 k-points, spin-polarised): 20 s on 16 vCPUs (AMD EPYC).", "pymatgen, Ewald sums of magnetic dipoles: 1 s on 4 vCPUs (AMD EPYC).", "Together these used 21 vCPU-minutes."]}}